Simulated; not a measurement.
{"formula": "Ra2Mn2OSe2F2", "space_group": "I4/mmm", "property": "refractive index and optical absorption", "method": {"name": "r²SCAN by independent particles, moved to HSE06's gap, without excitons, local fields, phonons or spin–orbit coupling", "program": "dft", "known_error": "We have no test on magnets, and in our tests on 54 other crystals with direct gaps over 1.2 eV, it missed the refractive index measured below the gap by 3% on average."}, "notes": ["In a magnet one shift for all transitions is crude, and those within an ion's own shell, which colour many such crystals, are missing.", "The onsets share the error of HSE06's gap. We have no test on such magnets, and in our tests on 44 magnetic insulators of 3d metals HSE06 missed the measured gap by 0.7 eV on average.", "Coordinates of k are in the reciprocal axes of the conventional cell.", "The remaining notes are on the crystal's structure and ground state.", "Nearly all the compounds of Ra from which the hull is built are copies of like elements' compounds, so a missing competing phase is likelier than usual.", "r²SCAN can choose the wrong magnetic order, or give one to a crystal that really has none."], "caution": "The crystal's structure or ground state is in some doubt; see the notes after the results.", "structure": {"cell": {"a": 4.289, "c": 20.524}, "sites": [["Ra", "4e", 0, 0, 0.1695], ["Mn", "4c", 0, 0.5, 0], ["O", "2a", 0, 0, 0], ["Se", "4e", 0, 0, 0.411], ["F", "4d", 0, 0.5, 0.25]], "relaxed_in": "r²SCAN", "starting_structure": "a guess, made by putting other elements into another crystal's structure, with its cell estimated from like compounds, by learned potentials and a fit to DFT's volumes"}, "values": {"refractive_index_at_long_wavelengths": 2.16, "electronic_permittivity": 4.65, "refractive_index_at_589_nm": 2.25, "refractive_index_at_589_nm_by_polarisation": {"across c": 2.29, "along c": 2.18}, "birefringence_at_long_wavelengths": 0.075, "birefringence_at_589_nm": 0.102, "abbe_number": 15, "onset_of_direct_absorption_at_1_per_μm_eV": 3.2, "onset_above_band_gap_eV": 0.59, "onset_of_direct_absorption_at_10_per_μm_eV": 4.03, "direct_absorption_at_589_nm_per_μm": 0, "efficiency_of_an_ideal_solar_cell_0.5_μm_thick_by_direct_absorption_percent": 2.3}, "ground_state": {"method": "r²SCAN", "program": "dft", "energy_above_hull_meV_per_atom": 1, "magnetic_order": "antiferromagnetic"}, "notes_on_the_results": {"notes": ["Every transition is moved up by 0.98 eV, which makes the least direct gap 3.14 eV, as in HSE06. The band gap in HSE06 is 2.61 eV, and without phonons nothing is absorbed between the two.", "The transition across r²SCAN's least direct gap, at the zone-boundary point k = (0, 0, 1), is forbidden or nearly so: its Kane energy 2|p|²/m is under 0.01 eV. The first transition at that point whose mean Kane energy is 1 eV or more lies 1.11 eV higher.", "Some polarisation reaches 1 per μm at 3.19 eV, and at 3.61 eV all of them do, a spread of 0.42 eV. By axis, it is first reached at 3.19 eV across c and 3.61 eV along c.", "Up to 10 eV, the mean ε₂, smoothed by 0.1 eV, has peaks of 1.1 at 3.4 eV, 5.5 at 5.7 eV, 5.4 at 6.7 eV and 5.0 at 8.2 eV.", "Sunlight (AM1.5G) offers 4.9 mA/cm² above the band gap of 2.61 eV, of which a film 500 nm thick on a mirror, with no reflection at its front, absorbs 1.1 by direct transitions. With only the radiative loss of a perfect absorber with that gap, a film's efficiency would be 2.3%. With so indirect a gap a real film also absorbs with a phonon's help, as silicon does, and could be far more efficient.", "The remaining notes are on the crystal's structure and ground state.", "Without a U, the gap in r²SCAN of a compound with moments on an open d shell can be several times too narrow."]}, "run_times": {"this_property": ["HSE06 single point with band energies (9 atoms, 49 k-points, bands at 5 k-points, spin-polarised): 42 s on 32 vCPUs (Intel Xeon).", "r²SCAN single point with independent-particle optics, 2 runs (9 atoms, 243 k-points, spin-polarised): 2.3 min (1 k-point for the optics, 36 empty bands) and 23 min (57 empty bands, k·p interpolation between the k-points) on 4 vCPUs (Intel Xeon).", "Together these used 2.0 vCPU-hours."]}}